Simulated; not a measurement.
{"formula": "SrSbF5", "space_group": "Pbcm", "property": "surface energy and band edges", "of": {"face": "(0 1 1)", "termination": "F, with 2 F at 0.42 Å beneath it as cut"}, "method": {"name": "r²SCAN on a slab, with HSE06 for the band edges that are marked so", "program": "dft", "known_error": "In our tests on ten faces, ionisation energies were on average 0.4 eV off in HSE06 and 0.8 in r²SCAN, and up to 1.1 and 1.7 too low (MgO), and seven faces' affinities 0.3 and 0.4 eV off on average, and up to 0.9 and 1.2; the surface energy is untested."}, "notes": ["The band edges are the crystal's own, and leave out the face's states in the gap.", "The cut breaks 9.6 Sr–F (2.49 to 2.83 Å) and 3.2 Sb–F (2.11 Å) bonds per nm², for the two new faces together.", "The slab is bare and stoichiometric. A learned potential (PET-OMat) chose its cut and starting positions, from which r²SCAN relaxed it, with its middle held. A reconstruction may have been missed.", "The values leave out spin–orbit coupling.", "The remaining notes are on the crystal's structure and ground state.", "The gap of a halide in r²SCAN is typically 25 to 35% too narrow, by our tests."], "caution": "The crystal's structure or ground state is in some doubt; see the notes after the results.", "values": {"surface_energy_J_per_m2": 0.42, "ionisation_energy_eV": 7.17, "electron_affinity_eV": 1.85, "ionisation_energy_hse06_eV": 7.75, "electron_affinity_hse06_eV": 1.56, "gap_at_face_eV": 4.32, "empty_surface_states_below_conduction_bottom_eV": 1.0, "tensile_surface_stress_averaged_over_directions_N_per_m": 0.8, "outer_atoms_move_out_from_slab_middle_A": {"F": 0.14}}, "structure": {"cell": {"a": 4.403, "b": 8.801, "c": 11.179}, "sites": [["Sr", "4c", 0.013, 0.25, 0], ["Sb", "4d", 0.3922, 0.0541, 0.25], ["F", "4d", 0.0764, 0.2146, 0.25], ["F", "8e", 0.0897, 0.5117, 0.6129], ["F", "8e", 0.4743, 0.703, 0.1119]], "relaxed_in": "r²SCAN", "starting_structure": "a measured one from the Crystallography Open Database", "slab": {"atoms": 84, "thickness_A": 20.7, "surface_cell": {"a": 4.4, "b": 14.23, "gamma": 90.0}}}, "ground_state": {"method": "r²SCAN", "program": "dft", "energy_above_hull_meV_per_atom": 0, "magnetic_order": "none"}, "notes_on_the_results": {"notes": ["The remaining notes are on the crystal's structure and ground state.", "Learned potentials relaxed some other structures of this formula and put them higher, and DFT didn't calculate them, so one may still be lower."]}, "run_times": {"this_property": ["The learned potential PET-OMat, first guess at the structure, which DFT may not use (28 atoms): 12 s on 4 vCPUs (AMD EPYC).", "The learned potential PET-OMat, screening and relaxations of candidate slabs, 4 runs: from 1.9 min (at most 128 atoms, 1 face) to 14 min (at most 128 atoms, 13 faces) on 16 vCPUs, summing to 24 min.", "r²SCAN relaxation in a fixed cell, 6 runs (cell with vacuum): from 32 s (56 atoms, 8 k-points, 6 steps) to 91 s (140 atoms, 4 k-points, 6 steps) on 16 vCPUs (AMD EPYC), summing to 6.1 min.", "r²SCAN single point, 5 runs: from 17 s (28 atoms, 40 k-points) to 2.7 min (84 atoms, 6 k-points, cell with vacuum) on 4 vCPUs (Intel Xeon 6975P-C), summing to 4.3 min.", "r²SCAN single point, 7 runs (cell with vacuum): from 12 s (56 atoms, 6 k-points) to 81 s (140 atoms, 6 k-points) on 16 vCPUs (AMD EPYC), summing to 3.9 min.", "r²SCAN single point with band energies, 3 runs (cell with vacuum): from 83 s (84 atoms, 10 k-points, bands at 21 k-points) to 5.7 min (140 atoms, 6 k-points, bands at 14 k-points) on 16 vCPUs, summing to 9.0 min.", "r²SCAN single point with band energies (28 atoms, 20 k-points, bands at 1 k-point): 22 s on 4 vCPUs (AMD EPYC).", "HSE06 single point with band energies (28 atoms, 20 k-points, bands at 1 k-point): 30 s on 16 vCPUs (AMD EPYC).", "HSE06 single point, 3 runs (cell with vacuum): from 56 s (56 atoms, 3 k-points) to 3.2 min (84 atoms, 4 k-points) on 16 vCPUs (AMD EPYC), summing to 5.5 min.", "Together these used 13 vCPU-hours.", "These runs were for 3 cuts of its faces together."]}}